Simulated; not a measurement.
{"material": "amorphous SiO₂/largely crystalline HfO₂ with an oxide layer of 50% Ca and 50% Ce, at 10.9×10¹⁴ cations/cm²", "family": "thinner and thicker dipole layers between amorphous silica and largely crystalline hafnia", "design": {"dopant": "Ca", "codopant": "Ce", "share": 50, "cations": 12}, "added_cations_1e14_per_cm2": {"Ca": 5.44, "Ce": 5.44}, "method": "Learned potentials made this structure. NEP89 quenched the two films, and PET-MAD relaxed them, and then, with every mass set to 25 u, melted the middle of the stack at 5000 K, held it at 3200 K for 4.5 ps, cooled it to 1400 K in 9 ps and then to 100 K, and relaxed it. r²SCAN at 500 eV (PAW, Γ point, dipole correction) then relaxed it for up to 12 steps, towards 0.12 eV/Å. Atoms tagged 0 stayed where the potentials put them, and those tagged 2 moved as one body. The undoped stacks' and crystalline oxides' values were calculated beforehand in the DFT code, with the same PAW files. A threshold shift is the vacuum step of a blank, which is the same stack with a layer of HfO₂, less this stack's. The blank's layer has as many cations as this one. What HSE06 adds to the blank is taken from a blank with eight. No cell was tested for whether bonds still join the silica to the hafnia.", "check_against_measurements": "At this dose the method failed its check. With La, Al and Y, mean shifts from the blank were 0.37 V off, where predicting no shift gives 0.29, though the three came out in the measured order. From the stack with no layer, which wasn't the check's zero, they were 0.20 V off. The measured values were interpolated or scaled from other doses, and the other elements and quantities are unchecked at this one. No measured shift was compared for Ca. No measured shift was compared for Ce.", "limits": "There is no silicon channel, gate metal or fixed charge, and the layer was put at the interface by hand. The potentials have no explicit long-range electrostatics. PET-MAD's energies favour large dipoles more than r²SCAN's do, so it probably exaggerates differences between layers. The slab's free faces can set its gap. The melt's height is fixed by an assumed volume for each oxide, which the added thickness mostly repeats.", "note": "This is one small glass. Its step scatters from glass to glass by 0.6 to 1.2 V, depending on the layer, so only the mean of many is a prediction. A state's shares are as the DFT code divides it among the atoms, and another division would give other shares.", "zero_of_the_shifts": "The blank only adds HfO₂ to HfO₂, which should shift nothing, yet its vacuum step lies 0.41 ± 0.05 V from that of the stack with no layer, for an unknown cause. So the zero of these shifts is unsure by about that much, and those from the blank were mostly more negative than the measured ones.", "threshold_shift_of_all_cells_V": {"mean": -0.842, "standard_error": 0.06, "cells": 122, "mean_from_the_stack_with_no_layer": -0.416}, "r2SCAN": {"vacuum_step_hafnia_less_silica_eV": -0.635, "slab_gap_eV": 1.548, "highest_filled_state_shares": {"O": 0.95, "Si": 0.0, "Hf": 0.05, "Ce": 0.0, "Ca": 0.0}, "lowest_empty_state_shares": {"O": 0.03, "Si": 0.0, "Hf": 0.0, "Ce": 0.96, "Ca": 0.0}, "threshold_shift_V": -1.197, "largest_force_left_eV_per_angstrom": 0.073, "dopants": {"Ca": {"effective_coordination_number": 4.85, "oxygen_bond_angstrom": 2.341, "share_of_its_oxygens_on_Si": 0.52, "share_of_its_oxygens_on_Hf": 0.36}, "Ce": {"effective_coordination_number": 5.03, "oxygen_bond_angstrom": 2.243, "share_of_its_oxygens_on_Si": 0.32, "share_of_its_oxygens_on_Hf": 0.54}}, "Si_O_Si_bridges": 41, "oxygens_on_one_Si": 14, "O_O_bonds": 0}, "structure_from_the_learned_potentials": {"cell_angstrom": [10.5, 10.5, 31.0], "elements": "O Si O Si O O O Si Si Si Si O O O O O O O Si O O O O O O O O Si Si O O O Si Si Si Si O O O O O Si O Si Si O O Si O O O Si Si Si O O Si O O O O O O O O O O Si Si O O Si O O O Hf Hf O O O O Hf Hf O O Hf O O O Hf Hf O Hf O O O O O O Hf Hf Hf O Hf Hf O O O O O O O O O Hf Hf Hf O O O O Hf Hf O O O Hf O O Hf O Hf Hf O Hf O O O O Hf O O O O O Ce Ce O O Ce Ca Ca O O O O O Ce Ca O O Ca O O O Ca O O O Ca O O Ce Ce", "tags": "000111001000100001110011001000101100001100001110000111111100111110111110122111221122221221111121112222111211111111122221222222111121212122122222111111111111111111111111111111", "positions_angstrom": [[5.39, 8.342, 6.06], [2.246, 3.444, 6.144], [2.34, 6.485, 8.128], [3.546, 9.119, 11.081], [9.178, 5.311, 10.911], [8.293, 0.303, 14.473], [1.194, 2.421, 5.427], [0.856, 8.887, 6.643], [7.868, 4.486, 10.312], [4.861, 2.137, 6.759], [2.404, 6.354, 6.499], [0.125, 1.775, 7.752], [8.258, 8.106, 15.677], [1.341, 10.381, 6.205], [5.27, 7.155, 8.376], [6.27, 3.005, 6.771], [5.158, 4.375, 8.619], [1.298, 4.781, 11.545], [2.594, 1.744, 11.037], [5.254, 8.818, 14.538], [3.773, 2.955, 5.852], [7.704, 4.504, 8.654], [0.123, 9.268, 16.138], [3.573, 2.993, 10.584], [3.962, 6.274, 6.13], [1.108, 8.76, 8.24], [2.468, 8.207, 10.268], [6.443, 4.4, 7.623], [5.823, 9.786, 6.674], [7.312, 9.922, 6.085], [7.613, 0.336, 10.586], [1.628, 7.661, 5.904], [6.57, 5.883, 12.623], [7.667, 1.733, 14.107], [0.986, 2.712, 8.732], [5.941, 8.342, 9.231], [6.418, 5.698, 6.631], [5.719, 9.681, 8.303], [9.967, 8.641, 13.727], [3.255, 0.254, 11.071], [4.353, 1.982, 8.31], [0.433, 1.247, 6.248], [5.031, 0.62, 6.2], [8.786, 10.09, 6.638], [9.859, 8.126, 15.253], [5.206, 6.732, 12.857], [5.03, 8.707, 10.536], [1.553, 7.498, 9.142], [9.752, 8.802, 6.375], [9.444, 0.815, 5.786], [1.853, 4.984, 5.809], [1.818, 3.928, 12.869], [0.212, 5.077, 10.428], [4.296, 7.804, 13.712], [9.75, 9.324, 10.565], [10.45, 6.624, 15.552], [7.192, 1.792, 11.104], [5.971, 2.366, 10.246], [0.121, 3.906, 9.379], [8.699, 10.322, 8.253], [7.506, 8.334, 9.638], [6.634, 5.223, 11.081], [7.872, 6.837, 12.846], [0.457, 6.601, 9.9], [1.461, 1.722, 9.897], [2.088, 3.343, 7.743], [1.936, 2.313, 12.433], [8.48, 9.722, 9.744], [4.741, 3.018, 9.467], [8.264, 2.989, 10.838], [8.966, 2.713, 13.956], [5.295, 6.881, 6.774], [6.639, 9.158, 19.823], [7.9, 0.555, 25.569], [7.572, 9.305, 23.756], [4.7, 5.747, 21.515], [1.672, 2.428, 17.285], [1.104, 7.496, 21.942], [10.341, 0.56, 25.518], [5.043, 9.311, 23.56], [6.066, 1.998, 19.651], [2.183, 4.278, 19.66], [1.21, 4.055, 24.045], [2.649, 4.054, 25.571], [5.09, 7.559, 25.518], [9.046, 5.805, 25.145], [0.593, 4.083, 21.735], [7.9, 4.055, 25.573], [2.323, 2.305, 23.757], [10.436, 2.166, 21.248], [7.555, 7.277, 20.154], [6.491, 0.278, 21.886], [7.059, 3.87, 20.17], [9.461, 0.196, 20.51], [2.65, 0.554, 25.571], [7.37, 6.913, 18.148], [1.303, 4.475, 17.561], [0.996, 0.59, 21.97], [7.572, 2.306, 23.758], [3.794, 5.804, 25.146], [3.795, 9.303, 25.145], [6.46, 4.056, 24.046], [3.172, 7.245, 14.749], [10.258, 5.97, 21.452], [0.073, 9.284, 21.477], [2.322, 9.305, 23.756], [4.028, 10.388, 20.301], [6.317, 7.511, 21.893], [6.814, 4.049, 18.187], [2.278, 8.026, 17.688], [0.889, 2.563, 19.558], [5.172, 0.092, 17.391], [6.165, 4.226, 21.915], [3.47, 5.817, 19.034], [7.486, 0.642, 20.144], [1.209, 0.555, 24.045], [9.046, 2.305, 25.146], [10.341, 4.06, 25.515], [10.295, 2.312, 23.561], [8.628, 5.395, 20.32], [7.901, 7.555, 25.57], [1.21, 7.555, 24.043], [9.045, 9.305, 25.145], [2.65, 7.553, 25.569], [10.294, 9.314, 23.559], [10.294, 5.814, 23.56], [5.168, 9.257, 21.425], [1.206, 9.178, 19.868], [9.13, 7.767, 21.336], [2.368, 7.523, 19.565], [2.322, 5.804, 23.756], [4.26, 1.124, 18.811], [6.46, 7.555, 24.045], [3.852, 7.642, 21.019], [6.459, 0.554, 24.044], [8.496, 2.508, 20.646], [7.573, 5.804, 23.759], [10.341, 7.56, 25.516], [6.02, 5.8, 19.985], [3.795, 2.304, 25.147], [5.045, 2.311, 23.562], [5.09, 4.059, 25.518], [5.091, 0.556, 25.517], [5.044, 5.814, 23.561], [5.132, 7.869, 17.255], [8.977, 4.849, 14.416], [10.398, 10.059, 18.151], [8.056, 0.384, 18.155], [8.798, 4.529, 16.317], [6.896, 9.008, 17.312], [4.895, 3.404, 14.536], [7.377, 8.944, 13.717], [6.678, 2.253, 15.26], [2.579, 3.048, 15.682], [3.277, 4.447, 21.303], [2.421, 10.492, 15.01], [10.434, 1.539, 16.806], [2.296, 5.276, 15.574], [8.087, 2.439, 17.01], [6.709, 4.692, 13.7], [2.484, 0.592, 17.832], [9.742, 6.09, 17.752], [0.702, 4.32, 13.984], [9.286, 8.4, 18.583], [3.186, 4.496, 13.452], [0.158, 0.524, 14.581], [3.373, 2.963, 18.636], [0.904, 6.052, 19.748], [4.4, 5.03, 16.044], [9.786, 7.617, 11.802], [6.812, 1.669, 12.674], [3.449, 8.657, 12.602], [5.448, 5.717, 17.736], [3.338, 9.359, 16.247]]}, "structure_after_r2SCAN": {"cell_angstrom": [10.5, 10.5, 31.0], "elements": "O Si O Si O O O Si Si Si Si O O O O O O O Si O O O O O O O O Si Si O O O Si Si Si Si O O O O O Si O Si Si O O Si O O O Si Si Si O O Si O O O O O O O O O O Si Si O O Si O O O Hf Hf O O O O Hf Hf O O Hf O O O Hf Hf O Hf O O O O O O Hf Hf Hf O Hf Hf O O O O O O O O O Hf Hf Hf O O O O Hf Hf O O O Hf O O Hf O Hf Hf O Hf O O O O Hf O O O O O Ce Ce O O Ce Ca Ca O O O O O Ce Ca O O Ca O O O Ca O O O Ca O O Ce Ce", "tags": "000111001000100001110011001000101100001100001110000111111100111110111110122111221122221221111121112222111211111111122221222222111121212122122222111111111111111111111111111111", "positions_angstrom": [[5.39, 8.342, 6.06], [2.246, 3.444, 6.144], [2.34, 6.485, 8.128], [3.556, 9.074, 11.103], [9.179, 5.304, 10.89], [8.277, 0.165, 14.405], [1.194, 2.421, 5.427], [0.856, 8.887, 6.643], [7.88, 4.458, 10.308], [4.861, 2.137, 6.759], [2.404, 6.354, 6.499], [0.125, 1.775, 7.752], [8.11, 7.9, 15.606], [1.341, 10.381, 6.205], [5.27, 7.155, 8.376], [6.27, 3.005, 6.771], [5.158, 4.375, 8.619], [1.268, 4.739, 11.603], [2.615, 1.712, 11.034], [5.204, 8.752, 14.544], [3.773, 2.955, 5.852], [7.704, 4.504, 8.654], [-0.137, 9.053, 16.274], [3.606, 2.96, 10.594], [3.962, 6.274, 6.13], [1.108, 8.76, 8.24], [2.488, 8.199, 10.25], [6.443, 4.4, 7.623], [5.823, 9.786, 6.674], [7.312, 9.922, 6.085], [7.654, 0.308, 10.599], [1.628, 7.661, 5.904], [6.612, 5.818, 12.631], [7.728, 1.631, 14.073], [0.986, 2.712, 8.732], [5.941, 8.342, 9.231], [6.418, 5.698, 6.631], [5.719, 9.681, 8.303], [9.99, 8.459, 13.813], [3.26, 0.211, 11.104], [4.353, 1.982, 8.31], [0.433, 1.247, 6.248], [5.031, 0.62, 6.2], [8.786, 10.09, 6.638], [9.731, 7.906, 15.307], [5.235, 6.649, 12.894], [5.048, 8.698, 10.551], [1.553, 7.498, 9.142], [9.752, 8.802, 6.375], [9.444, 0.815, 5.786], [1.853, 4.984, 5.809], [1.846, 3.864, 12.897], [0.223, 5.056, 10.451], [4.275, 7.695, 13.732], [9.768, 9.255, 10.544], [10.33, 6.425, 15.647], [7.222, 1.768, 11.091], [6.004, 2.331, 10.215], [0.121, 3.906, 9.379], [8.699, 10.322, 8.253], [7.508, 8.325, 9.611], [6.632, 5.147, 11.094], [7.878, 6.809, 12.785], [0.495, 6.574, 9.922], [1.495, 1.716, 9.879], [2.088, 3.343, 7.743], [1.949, 2.267, 12.423], [8.499, 9.694, 9.739], [4.765, 3.005, 9.47], [8.296, 2.961, 10.817], [9.06, 2.56, 13.889], [5.295, 6.881, 6.774], [6.817, 8.976, 19.884], [8.159, 0.365, 25.647], [7.83, 9.115, 23.833], [5.017, 5.627, 21.614], [1.802, 2.197, 17.353], [1.334, 7.301, 22.001], [10.599, 0.37, 25.596], [5.302, 9.122, 23.637], [6.3, 1.822, 19.685], [2.369, 4.117, 19.669], [1.468, 3.865, 24.122], [2.908, 3.864, 25.648], [5.349, 7.37, 25.595], [9.304, 5.616, 25.222], [0.838, 3.895, 21.793], [8.158, 3.865, 25.651], [2.581, 2.115, 23.834], [10.666, 1.976, 21.321], [7.824, 7.13, 20.18], [6.745, 0.078, 21.956], [7.288, 3.712, 20.201], [9.675, 0.005, 20.585], [2.908, 0.364, 25.648], [7.5, 6.765, 18.143], [1.395, 4.249, 17.614], [1.205, 0.391, 22.046], [7.831, 2.117, 23.835], [4.053, 5.615, 25.223], [4.054, 9.114, 25.222], [6.718, 3.867, 24.123], [3.203, 7.098, 14.792], [10.48, 5.784, 21.535], [0.256, 9.084, 21.573], [2.58, 9.115, 23.834], [4.266, 10.279, 20.402], [6.541, 7.331, 21.961], [6.988, 3.884, 18.223], [2.223, 7.994, 17.757], [1.114, 2.365, 19.623], [5.36, -0.045, 17.45], [6.428, 4.065, 21.966], [3.528, 5.678, 18.799], [7.708, 0.468, 20.222], [1.467, 0.366, 24.123], [9.304, 2.116, 25.224], [10.599, 3.871, 25.592], [10.553, 2.122, 23.638], [8.871, 5.224, 20.305], [8.159, 7.365, 25.648], [1.468, 7.366, 24.12], [9.304, 9.115, 25.223], [2.908, 7.364, 25.646], [10.552, 9.125, 23.636], [10.552, 5.624, 23.637], [5.383, 9.082, 21.484], [1.412, 9.01, 19.978], [9.321, 7.54, 21.51], [2.535, 7.339, 19.59], [2.581, 5.614, 23.834], [4.459, 0.989, 18.894], [6.718, 7.366, 24.122], [4.112, 7.464, 20.945], [6.717, 0.365, 24.122], [8.729, 2.339, 20.677], [7.831, 5.615, 23.836], [10.599, 7.37, 25.593], [6.235, 5.637, 20.009], [4.053, 2.114, 25.224], [5.303, 2.121, 23.64], [5.348, 3.87, 25.595], [5.349, 0.367, 25.594], [5.302, 5.624, 23.638], [5.199, 7.73, 17.317], [9.04, 4.646, 14.523], [10.604, 9.771, 18.27], [8.253, 0.128, 18.234], [9.0, 4.184, 16.409], [7.006, 8.851, 17.396], [4.994, 3.29, 14.488], [7.291, 8.829, 13.698], [6.798, 2.182, 15.262], [2.699, 2.871, 15.738], [3.531, 4.442, 21.223], [2.33, 10.247, 15.152], [10.578, 1.286, 16.922], [2.428, 5.073, 15.679], [8.14, 2.177, 17.093], [6.801, 4.625, 13.702], [2.686, 0.426, 17.923], [9.88, 5.747, 17.886], [0.775, 4.224, 14.059], [9.418, 8.103, 18.891], [3.242, 4.383, 13.459], [0.147, 0.248, 14.695], [3.571, 2.814, 18.666], [1.091, 5.877, 19.808], [4.545, 4.865, 16.032], [9.8, 7.572, 11.832], [6.824, 1.658, 12.663], [3.438, 8.54, 12.602], [5.584, 5.558, 17.774], [3.468, 9.216, 16.331]]}, "run_times": ["melt and quench of 2 cells with the learned potential PET-MAD, 64 runs (174 atoms): 2,897 to 6,172 s each on 4 vCPUs (AMD EPYC, Intel Xeon).", "r²SCAN relaxation, 128 runs (174 atoms): 492 to 6,508 s each on 16 vCPUs (AMD EPYC, Intel Xeon).", "HSE06 single point, 3 runs (174 atoms): 1,021 to 1,399 s each on 16 vCPUs (Intel Xeon)."]}